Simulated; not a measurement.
{"formula": "Y6Au2C", "space_group": "P2_1/c", "property": "plasma frequency and Fermi velocity", "method": {"name": "r²SCAN", "program": "The DFT code and BoltzTraP2 26.3.1", "known_error": "In our tests on 28 metals, its plasma frequencies missed the measured ones by 13% in the median and were mostly too high, most of all in the magnets Fe and FeSn, at 1.7 and 2.6 times the measured."}, "notes": ["BoltzTraP2 interpolated the bands from 2562 irreducible k-points. The sums over the Fermi surface are at 300 K, without spin–orbit coupling. The plasma frequency is Drude's, unscreened. All electrons are taken to have one mean free path λ, which isn't calculated. Correlations that make electrons heavier are left out."], "structure": {"cell": {"a": 6.697, "b": 7.024, "c": 11.757, "beta": 123.94}, "sites": [["Y", "4e", 0.1346, 0.0243, 0.2407], ["Y", "4e", 0.2476, 0.7127, 0.0542], ["Y", "4e", 0.3445, 0.1973, 0.0531], ["Au", "4e", 0.2808, 0.0685, 0.7516], ["C", "2a", 0, 0, 0]], "relaxed_in": "r²SCAN", "starting_structure": "a calculated one from the Alexandria database"}, "values": {"plasma_frequency_eV": 1.58, "rms_fermi_velocity_1e5_m_per_s": 1.44, "resistivity_times_mean_free_path_1e-16_ohm_m2": 31.6, "lowest_plasma_frequency_eV": 1.37, "highest_plasma_frequency_eV": 1.75, "resistivity_times_mean_free_path_along_best_axis_1e-16_ohm_m2": 25.5, "resistivity_times_mean_free_path_along_worst_axis_1e-16_ohm_m2": 39.9}, "ground_state": {"method": "r²SCAN", "program": "dft", "energy_above_hull_meV_per_atom": 5, "magnetic_order": "none"}, "notes_on_the_results": {"notes": ["The plasma frequency is 1.75 eV along b, 1.60 at 23° from the normal to the bc plane and 1.37 at 4° from [10−1], with a root mean square of 1.58. On their own k-mesh, these sums have 1.19 states per eV and atom at the Fermi level.", "The resistivity times λ is 25.5 × 10⁻¹⁶ Ω m² along b, 32.8 at 14° from the normal to the bc plane and 39.9 at 14° from c, with a harmonic mean of 31.6."]}, "run_times": {"this_property": ["r²SCAN single point with band energies, 10 runs (18 atoms, 96 k-points): from 18 s (bands at 55 k-points) to 2.0 min (bands at 1,281 k-points) on 16 vCPUs (AMD EPYC), summing to 10 min.", "BoltzTraP2, band interpolation and Boltzmann transport, 5 runs (18 atoms): from 2 s (9 bands, 55 irreducible k-points) to 36 s (10 bands, 2,562 irreducible k-points) on 4 vCPUs (AMD EPYC), summing to 49 s.", "Together these used 2.8 vCPU-hours."]}}